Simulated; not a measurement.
{"formula": "HoIr2", "space_group": "Fd-3m", "property": "orbital make-up of the electronic states", "method": {"name": "r²SCAN, with Löwdin's projections of the states", "program": "our DFT code", "known_error": "In our tests on 61 crystals, our DFT code and VASP agreed within 0.05 eV on a centre and 1 point on a share nine times in ten, but another choice of orbitals often changes a share by 10 to 60% of itself, and typically moves a centre by 0.1 eV, or by 0.3 for an early metal's d and 0.7 for a metal's p."}, "notes": ["Our DFT code projects the states on free atoms' orbitals, made orthogonal by Löwdin's method, and our own script averages over energy, so counts and shares are approximate.", "A shell's centre is the mean energy of the middle 80% of its filled states, over all its element's atoms, and its marks are the means around their 10% and 90% points. Its count includes its share of the bonds, so a formally empty shell has one too.", "Energies are from the Fermi level, and states are counted down to −12 eV, or −17 for Ho 5d. A shell may have gaps between its marks, so its centre is a mean and needn't be a level. Weight in a distant band can pull a mark far out, and the centre too.", "Densities of states are of both spins, and are converged to about 5%, except beside narrow peaks and in dips. Those at the Fermi level are averaged over about 0.1 eV, so beside a steep edge they take in its tail.", "The rest of the states lies in shells that aren't named, such as most elements' outer s, or in no orbital, as between the atoms. Most metals' empty p shells aren't projected on, so their neighbours' counts and shares take in part of that weight.", "The d shell of Ho is wide enough to take in part of the neighbours' states, so its weight in the filled states and at the Fermi level can be too high.", "These states are calculated without spin–orbit coupling, which would split Ir 5d.", "The remaining notes are on the crystal's structure and ground state.", "Ho is calculated as trivalent, with its 4f electrons held in the core, so their moment and levels are left out. Its PAW file is pslibrary's, regenerated with an added f projector that was set by agreement with VASP.", "The ground state's values with spin–orbit coupling are our DFT code's without it, plus the changes that VASP finds in r²SCAN, since our DFT code can't add it with our PAW files that hold 4f electrons in the core."], "values": {"filled_shells": {"Ho 5d": {"electrons_per_atom": 2.2, "centre_eV": -3.06, "lower_mark_eV": -5.7, "upper_mark_eV": -0.8}, "Ir 5d": {"electrons_per_atom": 7.9, "centre_eV": -3.1, "lower_mark_eV": -5.4, "upper_mark_eV": -0.7}}, "states_at_the_fermi_level_per_eV_per_atom": 0.52, "mean_states_per_eV_per_atom_in_ranges_from_the_fermi_level": {"−1.5 to 0 eV": 1.02, "−0.3 to 0 eV": 1.0, "0 to 0.3 eV": 0.42, "0 to 1.5 eV": 0.65}, "shares_at_the_fermi_level_percent": {"Ir 5d": 65, "Ho 5d": 26, "the rest": 8}, "states_at_the_fermi_level_per_eV_per_atom_of_its_element": {"Ho 5d": 0.41, "Ir 5d": 0.5}}, "structure": {"origin_choice": 2, "cell": {"a": 7.507}, "sites": [["Ho", "8a", 0.125, 0.125, 0.125], ["Ir", "16d", 0.5, 0.5, 0.5]], "relaxed_in": "r²SCAN", "starting_structure": "a measured one from the Crystallography Open Database"}, "ground_state": {"method": "r²SCAN", "program": "our DFT code", "energy_above_hull_meV_per_atom": 0, "magnetic_order_without_4f_moments": "none"}, "notes_on_the_results": {"notes": ["Within 1.5 eV of the Fermi level the density of states, per eV and atom and averaged over about 0.1 eV, is highest (1.45) at −1.10 eV. It stays above half of that from −1.58 to −0.68 eV, which reaches beyond those 1.5 eV. Within 1.5 eV of the Fermi level it is lowest (0.31) at the upper end of that range.", "The remaining notes are on the crystal's structure and ground state.", "Spin–orbit coupling takes the ground state's density of states at the Fermi level from 0.52 to 0.64 per eV per atom."]}, "run_times": {"this_property": ["Our DFT code, r²SCAN single point with density of states (6 atoms, 8×8×8 k-mesh, 15×15×15 k-mesh for the density of states): 18 s on 4 vCPUs (AMD EPYC)."]}}